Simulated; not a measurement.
{"formula": "Sc3Co8Al", "space_group": "R3m", "property": "magnetocrystalline anisotropy and orbital moments", "method": {"name": "r²SCAN with spin–orbit coupling, in the projected form, by second variation, summed by tetrahedra, without the spins' canting", "program": "dft", "known_error": "On 20 ferromagnetic metals in our tests, given their measured structures and orders, it had the measured easy direction for 16 and the anisotropy constant within a factor of two for 10, but another order can reverse its sign. r²SCAN has no unique form for spins that can tilt. On 60 random magnets with small cells, in the DFT code but with smearing, older PAW data and coarser k-meshes, the spin–orbit part in its multicollinear form, which we trust less, differed from the projected form's by a median of 21%, and had the other sign for 6."}, "notes": ["The anisotropy field is 2K/M, the magnetic hardness is √(K/μ₀M²), and the bound on the energy product is for a coercivity as large as that field.", "The anisotropy is for 0 K, and includes the dipolar energy. We haven't tested the orbital moments against measurements.", "An element's sites are numbered as they come in the structure.", "The remaining notes are on the crystal's structure and ground state.", "r²SCAN puts the magnetic metals Cr, Fe and Co too low in energy beside many of their compounds, so one that has been made can seem unstable, most of all where that element is among its competing phases.", "r²SCAN can give a metal moments that are too large, or that the real one lacks, and can choose the wrong order."], "structure": {"cell": {"a": 4.841, "c": 23.681}, "sites": [["Sc", "3a", 0, 0, 0], ["Sc", "3a", 0, 0, 0.1276], ["Sc", "3a", 0, 0, 0.5061], ["Co", "3a", 0, 0, 0.3138], ["Co", "3a", 0, 0, 0.815], ["Co", "9b", 0.1642, 0.8358, 0.8996], ["Co", "9b", 0.1677, 0.8323, 0.3966], ["Al", "3a", 0, 0, 0.6284]], "relaxed_in": "r²SCAN", "starting_structure": "a calculated one from the Alexandria database"}, "values": {"anisotropy_constant_MJ_per_m3": 0.22, "anisotropy_energy_meV_per_magnetic_atom": 0.028, "easy_axis": "c", "direction_is_clear_of_the_k_point_error": true, "anisotropy_field_T": 0.73, "magnetic_hardness_parameter": 0.69, "bound_on_the_energy_product_kJ_per_m3": 118, "spin_magnetisation_T": 0.77, "orbital_moments_μB": {"spins along c": {"Sc1": -0.014, "Sc2": -0.014, "Sc3": -0.015, "Co1": 0.08, "Co2": 0.088, "Co3": 0.079, "Co4": 0.079, "Al": -0.004}, "spins along a": {"Sc1": -0.014, "Sc2": -0.014, "Sc3": -0.016, "Co1": 0.073, "Co2": 0.078, "Co3": 0.078, "Co4": 0.082, "Al": -0.004}}}, "ground_state": {"method": "r²SCAN", "program": "dft", "energy_above_hull_meV_per_atom": 24, "magnetic_order": "ferromagnetic"}, "notes_on_the_results": {"notes": ["Spin–orbit coupling is added to the collinear state by second variation. In r²SCAN the spin moments within atomic spheres are Sc1 −0.33, Sc2 −0.41, Sc3 −0.34, Co1 1.75, Co2 1.63, Co3 1.65, Co4 1.69, Al −0.04 μB. The magnetic atoms are taken to be those of Co1, Co2, Co3 and Co4.", "The easy axis is c. Spins at right angles to it, along a, cost 0.0279 meV per magnetic atom more, so K = 0.223 MJ/m³, to within about 0.019 from the k-points and how they are summed.", "In meV per magnetic atom, the energy along a less that along c is made of +0.0283 from spin–orbit coupling in second variation with smearing, −0.0006 from removing the smearing and +0.0002 from the dipolar fields between the atoms (without a sample's shape). Half the change in each element's spin–orbit energy is Sc +0.0014, Co +0.0255, Al +0.0002. That splits what two elements cause together equally between them, and would add up to the first part if second order were exact.", "Orbital moments are means over a site's atoms, projected on orthogonalised (Löwdin) atomic orbitals, in second variation, and positive where parallel to the atom's spin.", "The dipolar part is summed over the spin density of the run without spin–orbit coupling. It leaves out each atom's field on itself, taking an atom to be all the points that lie nearest to it. With touching spheres as the atoms, it would be +0.0003 meV per magnetic atom, in place of +0.0002.", "In its projected form, r²SCAN sees the spin density only along the direction that is being tested, so a tilt of the spins away from that direction has no exchange field. Symmetry lets the spins cant when they lie along some of these directions. The projected form leaves out the energy of that canting, which can exceed the whole anisotropy, and reverse its sign.", "The finest k-mesh has 6,912 points. The directions' energies are summed on it by tetrahedra, which have no smearing but converge more slowly with the k-mesh. The density, the spin and orbital moments and the elements' shares have a Gaussian smearing of 0.1 eV. The PAW data and the cutoff, of 561 eV, are the defaults of the DFT code."]}, "run_times": {"this_property": ["r²SCAN single point (12 atoms, 256 k-points, spin-polarised): 50 s on 4 vCPUs (Intel Xeon).", "NumPy and SciPy, dipolar sum over the spin density: 8 s on 4 vCPUs (Intel Xeon).", "r²SCAN single point with force-theorem magnetic anisotropy, continued from the converged state, 2 runs (12 atoms, 256 k-points, spin-polarised): 5.9 min (2,048-point k-mesh for the non-self-consistent bands) and 14 min (6,912-point k-mesh for the non-self-consistent bands) on 4 vCPUs (Intel Xeon).", "Together these used 83 vCPU-minutes."]}}